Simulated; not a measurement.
{"material": "amorphous As₂₃Sb₂₀Se₅₇", "family": "selector and phase-change alloys", "design": {"base": "Se", "second": "As", "second_percent": 23, "third": "Sb", "third_percent": 20, "fourth": null, "fourth_percent": 0}, "nominal_atomic_percent": {"As": 23.0, "Sb": 20.0, "Se": 57.0}, "method": "A learned potential (a NEP) cooled 6 melts of about 100 atoms (starting temperature 1200 K) at 0.7 K/ps, under 0.3 GPa, and another, PET-MAD, annealed them. r²SCAN+rVV10 then relaxed each glass's atoms and volume at 0 K. The melts were cooled under a load, which was chosen to bring six trial glasses near their measured densities. So fast a quench leaves more disorder than a real glass has, and the composition may really crystallise or unmix. VASP then calculated the cells in r²SCAN+rVV10 at one k-point, without spin. A cell counts as relaxed if no force is over 0.15 eV/Å. A learned potential proposes how the ions follow a strain or a field, and directions in which it slides are pinned. That can leave one cell's modulus a fifth too high. The moduli are Voigt's averages, an upper bound. Neighbours are counted within 0.4 Å of the sum of their covalent radii but not across four-membered rings, and their means are over the atoms. The mean bond length averages each kind of bond's median. The formation energy is from the elements' crystals and molecules, whose runs had their own cutoff and k-meshes, with no correction. The electrons' responses are plain r²SCAN's. The spectrum is of independent electrons on a finer mesh, with the empty bands raised by HSE06's shift. Tauc's line is fitted where α is 100,000 to 400,000 per cm. The index is at 1550 nm, from that spectrum alone. The index leaves out the defects' absorption, below the Tauc gap or under 0.25 eV in r²SCAN. A nearly gapless cell's index can be a fifth from the others'.", "check_against_measurements": {"summary": "Against measurements on chalcogenide films and glasses, this method's mean error, and its root-mean-square error in a change, were: density 3% low and 4% (32 cases, and 1 with no value); Young's modulus 14% low and 20% (32 cases); index 7% high and 11% (18 cases); dielectric constant κ 4% high and 24% (8 cases, and 2 with no value); Tauc gap 22% low and 29% (27 cases). Over amorphous materials of all sorts, they were 1% high and 2% for 50 bond lengths, and 1% high and 13% for 53 coordination numbers. Between like materials the Tauc gap did no better than predicting no change. There were too few cases to judge dielectric constant κ. No formation energy or thermal conductivity was compared.", "properties": {"density": {"bar": "met", "least_change_taken_as_resolved": "10%"}, "Young's modulus": {"bar": "missed, with an error in a change of 20%, against a bar of 13% and 44% for predicting no change", "least_change_taken_as_resolved": "22%"}, "refractive index": {"bar": "missed, with an error in a change of 11%, against a bar of 3.5% and 22% for predicting no change", "least_change_taken_as_resolved": "13%"}, "mean bond length": {"bar": "missed, with an error in a change of 2.7% among films, against a bar of 2% and 22% for predicting no change", "least_change_taken_as_resolved": "4%"}, "mean coordination number": {"bar": "missed, with an error in a change of 13% (15% among films), against a bar of 10% and 69% for predicting no change", "least_change_taken_as_resolved": "17%"}}, "failed": {"Tauc gap, between like materials": "an error in a change of 29%, against a bar of 9% and 24% for predicting no change"}}, "remarks": ["Tauc's line is fitted to the cells' mean r²SCAN spectrum of independent electrons, raised by that much, where α is 100,000 to 400,000 cm⁻¹."], "density_g_per_cm3": {"mean": 4.84, "standard_error": 0.018, "cells": 6}, "youngs_modulus_gpa": {"mean": 17.679, "standard_error": 0.695, "cells": 6}, "refractive_index": {"mean": 3.115, "standard_error": 0.029, "cells": 4}, "static_dielectric_constant": {"mean": 16.409, "standard_error": 1.393, "cells": 4}, "tauc_gap_ev": {"mean": 1.403, "standard_error": 0.012, "cells": 4}, "mean_coordination": {"mean": 2.487, "standard_error": 0.013, "cells": 6}, "mean_bond_length_angstrom": {"mean": 2.536, "standard_error": 0.002, "cells": 6}, "formation_energy_ev_per_atom": {"mean": -0.1, "standard_error": 0.003, "cells": 6}, "reuss_lower_bound_on_youngs_modulus_gpa": 15.818, "neighbours": {"As": {"As": {"number": 0.493, "median_distance_angstrom": 2.517}, "Sb": {"number": 0.116, "median_distance_angstrom": 2.753}, "Se": {"number": 2.413, "median_distance_angstrom": 2.424}}, "Sb": {"As": {"number": 0.133, "median_distance_angstrom": 2.753}, "Se": {"number": 3.008, "median_distance_angstrom": 2.632}}, "Se": {"As": {"number": 0.974, "median_distance_angstrom": 2.424}, "Sb": {"number": 1.056, "median_distance_angstrom": 2.632}}}, "spectrum": {"note": "Near and below the gap it includes the defect states that so fast a quench leaves.", "photon_energy_ev": [0.4, 0.9, 1.4, 1.9, 2.4, 2.9, 3.4, 3.9, 4.4], "epsilon_2": [0.0, 0.333, 0.911, 2.744, 6.631, 9.94, 11.623, 12.152, 11.568]}, "notes_on_the_results": {"remarks": ["HSE06's highest filled and lowest empty levels at Γ, which may be a defect's, lie 1.14, 0.65, 1.32, 1.17 eV apart in the cells. It puts the six levels on each side of the gap 0.42 eV further apart, on average, than r²SCAN does.", "The cells' own indices are 3.162, 3.160, 3.099, 3.038, and those cells' mean density is 4.843 g/cm³."]}, "run_times": ["melt and quench on a learned NEP in LAMMPS, and an anneal on PET-MAD-S 1.6, 6 runs (98 to 102 atoms): 1,037 to 1,105 s each on 4 vCPUs (AMD EPYC).", "r²SCAN+rVV10 relaxation in VASP, 6 runs (98 to 102 atoms): 384 to 907 s each on 16 vCPUs (AMD EPYC, Intel Xeon).", "r²SCAN response to a field in VASP, 4 runs (98 to 102 atoms): 1,882 to 3,195 s each on 16 vCPUs (AMD EPYC).", "r²SCAN+rVV10 force constants in VASP, 4 runs (98 to 102 atoms): 504 to 713 s each on 16 vCPUs (AMD EPYC).", "r²SCAN+rVV10 elastic constants in VASP, 6 runs (98 to 102 atoms): 573 to 1,424 s each on 16 vCPUs (AMD EPYC, Intel Xeon).", "HSE06 levels in VASP, 4 runs (98 to 102 atoms): 132 to 229 s each on 16 vCPUs (AMD EPYC, Intel Xeon).", "r²SCAN optical spectrum in VASP, 4 runs (98 to 102 atoms): 383 to 834 s each on 16 vCPUs (AMD EPYC, Intel Xeon)."]}